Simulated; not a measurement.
{"formula": "Cs2NbSCl5", "space_group": "I4mm", "property": "band gap", "method": {"name": "HSE06, without phonons or spin–orbit coupling, but for the values that name the coupling", "program": "dft", "known_error": "We have no test on such crystals, and in our tests on other compounds of early transition metals HSE06 was usually wider than the measured gap, mostly an edge of absorption, by 0.4 to 1.0 eV."}, "notes": ["Coordinates of k are in the reciprocal axes of the conventional cell."], "values": {"band_gap_eV": 3.0, "gap_type": "indirect", "valence_top_at": "Γ", "conduction_bottom_at": "zone-boundary point k = (0, 0, 1)", "least_direct_gap_eV": 3.06, "least_direct_gap_at": "Γ", "band_gap_with_spin_orbit_eV": 2.98}, "structure": {"cell": {"a": 7.179, "c": 10.374}, "sites": [["Cs", "4b", 0, 0.5, 0], ["Nb", "2a", 0, 0, 0.2287], ["S", "2a", 0, 0, 0.0172], ["Cl", "2a", 0, 0, 0.4798], ["Cl", "8c", 0.2371, 0.2371, 0.2525]], "relaxed_in": "r²SCAN+rVV10", "starting_structure": "a calculated one from the Alexandria database"}, "ground_state": {"method": "r²SCAN+rVV10", "program": "dft", "energy_above_hull_meV_per_atom": 0, "band_gap_eV": 2.16, "magnetic_order": "none"}, "notes_on_the_results": {"notes": ["The gap with spin–orbit coupling is HSE06's, less the 0.02 eV that the coupling takes from the gap in r²SCAN on this structure."]}, "run_times": {"this_property": ["HSE06 single point with band energies (9 atoms, 75 k-points, bands at 5 k-points): 24 s on 16 vCPUs (AMD EPYC).", "r²SCAN single point, 2 runs (9 atoms): 9 s (75 k-points) and 14 s (144 k-points) on 4 vCPUs (Intel Xeon).", "r²SCAN single point with band energies, 2 runs (9 atoms, 75 k-points): 13 s (bands at 11 k-points) and 21 s (bands at 42 k-points) on 4 vCPUs (Intel Xeon).", "r²SCAN+SOC single point with band energies (9 atoms, 75 k-points, with a search for the band edges over many further k-points): 38 s on 16 vCPUs (Intel Xeon).", "Together these used 20 vCPU-minutes.", "Of these, the runs added for a study of the band edges with spin–orbit coupling (methods run: r²SCAN, r²SCAN+SOC) used 14 vCPU-minutes.", "A calculation may also rest on runs that weren't added for it."]}}